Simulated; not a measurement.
{"formula": "Ba2NiFe10Sn2O22", "space_group": "P-3m1", "property": "Bader charges", "method": {"name": "r²SCAN+U (U = 2.4 eV on Ni and 2.5 eV on Fe), with Bader's analysis of the density", "program": "our DFT code", "known_error": "In our tests on over 100 crystals, our DFT code's and VASP's mean charges of an element differed by 0.01 e in the median, and by about 0.3 e at most, in perchlorates, where our DFT code's match a calculation with all the electrons."}, "notes": ["Sites are numbered by element in the order of the structure's list, and are given only where an element's atoms differ by 0.05 e or more.", "A Bader charge is not an oxidation state: in a salt it's usually smaller, and in an alloy it also counts how the atoms share the space.", "Our own script averages the atoms' charges, and gives any maximum of the density on a bond between two like atoms of a non-metal or metalloid to those atoms.", "The values leave out spin–orbit coupling.", "The remaining notes are on the crystal's structure and ground state.", "In our tests on oxides, the gap in r²SCAN with a U missed measured ones by 0.5 eV on average, and was about as often too wide as too narrow.", "r²SCAN+U can choose the wrong magnetic order, or give one to a crystal that really has none."], "caution": "The crystal's structure or ground state is in some doubt; see the notes after the results.", "values": {"mean_charges_e": {"Ba": 1.63, "Ni": 1.33, "Fe": 1.88, "Sn": 2.57, "O": -1.3}, "charges_of_unlike_sites_e": {"Fe1": 1.8, "Fe2": 1.83, "Fe3": 1.92}, "mean_basin_volumes_Å3": {"Ba": 23.0, "Ni": 8.3, "Fe": 8.2, "Sn": 9.9, "O": 12.8}}, "structure": {"cell": {"a": 5.937, "c": 14.319}, "sites": [["Ba", "2d", "1/3", "2/3", 0.425], ["Ni", "1a", 0, 0, 0], ["Fe", "2c", 0, 0, 0.3751], ["Fe", "2d", "1/3", "2/3", 0.9534], ["Fe", "6i", 0.169, 0.831, 0.1704], ["Sn", "2d", "1/3", "2/3", 0.6802], ["O", "2c", 0, 0, 0.2408], ["O", "2d", "1/3", "2/3", 0.0879], ["O", "6i", 0.1584, 0.8416, 0.913], ["O", "6i", 0.1748, 0.8252, 0.5915], ["O", "6i", 0.4944, 0.5056, 0.2438]], "relaxed_in": "r²SCAN+U (U = 2.4 eV on Ni and 2.5 eV on Fe)", "starting_structure": "a calculated one from the Open Quantum Materials Database"}, "ground_state": {"method": "r²SCAN+U", "program": "our DFT code", "energy_above_hull_meV_per_atom": 0, "magnetic_order": "ferrimagnetic", "kind_of_order_is_decided_in_this_method": false}, "notes_on_the_results": {"notes": ["The remaining notes are on the crystal's structure and ground state.", "The magnetic order is undecided, since the lowest states are too close to rank with confidence."]}, "run_times": {"this_property": ["Our DFT code, r²SCAN+U single point with Bader charges (37 atoms, 196 k-points, spin-polarised): 84 s on 16 vCPUs (AMD EPYC)."]}}